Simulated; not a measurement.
{"formula": "FeCo2", "space_group": "I4/mmm", "property": "Bader charges", "method": {"name": "r²SCAN, with Bader's analysis of the density", "program": "our DFT code", "known_error": "In our tests on over 100 crystals, our DFT code's and VASP's mean charges of an element differed by 0.01 e in the median, and by about 0.3 e at most, in perchlorates, where our DFT code's match a calculation with all the electrons."}, "notes": ["A Bader charge is not an oxidation state: in a salt it's usually smaller, and in an alloy it also counts how the atoms share the space.", "Our own script averages the atoms' charges, and gives any maximum of the density on a bond between two like atoms of a non-metal or metalloid to those atoms.", "Electrons between the atoms, as in an electride, count as an atom's unless the density has a maximum there.", "The remaining notes are on the crystal's structure and ground state.", "r²SCAN puts the magnetic metals Cr, Fe and Co too low in energy beside many of their compounds, so one that has been made can seem unstable, most of all where that element is among its competing phases.", "r²SCAN can give a metal moments that are too large, or that the real one lacks, and can choose the wrong order."], "caution": "The crystal's structure or ground state is in some doubt; see the notes after the results.", "values": {"mean_charges_e": {"Fe": 0.19, "Co": -0.1}, "mean_basin_volumes_Å3": {"Fe": 11.1, "Co": 11.1}}, "structure": {"cell": {"a": 2.504, "c": 10.635}, "sites": [["Fe", "2a", 0, 0, 0], ["Co", "4e", 0, 0, 0.3277]], "relaxed_in": "r²SCAN", "starting_structure": "a calculated one from the Alexandria database"}, "ground_state": {"method": "r²SCAN", "program": "our DFT code", "energy_above_hull_meV_per_atom": 147, "magnetic_order": "ferromagnetic"}, "notes_on_the_results": {"notes": ["The remaining notes are on the crystal's structure and ground state.", "Another structure of this formula, one from Alexandria in space group P4/mmm, lies 135 meV per atom below the crystal."]}, "run_times": {"this_property": ["Our DFT code, r²SCAN single point with Bader charges (3 atoms, 6,561 k-points, spin-polarised): 29 s on 4 vCPUs (AMD EPYC)."]}}